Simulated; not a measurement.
{"formula": "Y2Ge2O7", "space_group": "Fd-3m", "property": "band gap", "method": {"name": "HSE06, without phonons or spin–orbit coupling, but for the values that name the coupling", "program": "dft"}, "notes": ["HSE06's band edges were sought on its k-mesh, at points where the ground state's bands lie at or near their edges, and where its own levels pointed to a narrower gap. So a place that symmetry doesn't fix is usually taken from those bands, and is only rough.", "Coordinates of k are in the reciprocal axes of the conventional cell."], "values": {"band_gap_eV": 5.19, "gap_type": "indirect", "valence_top_at": "near k = (0.67, 0.67, 0)", "conduction_bottom_at": "Γ", "least_direct_gap_eV": 5.31, "least_direct_gap_at": "Γ", "band_gap_with_spin_orbit_eV": 5.19}, "structure": {"origin_choice": 2, "cell": {"a": 9.915}, "sites": [["Y", "16c", 0, 0, 0], ["Ge", "16d", 0.5, 0.5, 0.5], ["O", "8a", 0.125, 0.125, 0.125], ["O", "48f", 0.4236, 0.125, 0.125]], "relaxed_in": "r²SCAN", "starting_structure": "a calculated one from the Materials Project"}, "ground_state": {"method": "r²SCAN", "program": "dft", "energy_above_hull_meV_per_atom": 0, "band_gap_eV": 4.1, "magnetic_order": "none"}, "notes_on_the_results": {"notes": ["Spin–orbit coupling doesn't change the gap in r²SCAN on this structure, and so is taken not to change HSE06's."], "on_the_method": {"known_error": "In our tests on crystals other than halides to which it gave 4 to 6 eV, HSE06 missed 14 measured band gaps by 0.4 eV on average, nearly always too narrow, and 28 edges of absorption by as much, either way."}}, "run_times": {"this_property": ["HSE06 single point with band energies, 2 runs (22 atoms, 3×3×3 k-mesh, bands at 1 k-point): 14 to 18 s each on 16 vCPUs (AMD EPYC).", "r²SCAN+SOC single point with band energies (22 atoms, 4×4×4 k-mesh, with a search for the band edges): 89 s on 16 vCPUs (AMD EPYC).", "Together these used 32 vCPU-minutes.", "Of these, the runs added for a study of the band edges with spin–orbit coupling used 24 vCPU-minutes."]}}